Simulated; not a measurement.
{"material": "Cr₃Ge on InAs(001)", "family": "metallic compounds on III–V and II–VI semiconductors", "design": {"semiconductor": "InAs", "face": "(001)", "contact": "Cr3Ge"}, "name": "Cr₃Ge on InAs(001)", "semiconductor": "InAs", "semiconductor_face": "(001)", "contact": "Cr3Ge", "contact_structure": "A15", "contact_space_group": "Pm-3n", "spin": "none, so any magnetic order is left out", "terminating_element": null, "segregated_element": null, "method": "Periodic cells of alternating semiconductor and contact, each with two interfaces and its own orientation of the contact, which takes the strain. The learned potential PET-MAD chose each cell's endings and arrangement. Our DFT code then relaxed all but the semiconductor's middle in r²SCAN (PAW, 480 eV). A barrier joins r²SCAN's Fermi level to the bulk's HSE06 band edges through the electrostatic potential in that middle, with spin–orbit coupling in the valence edge. It and the interface energy are means of the cell's two interfaces. The interface energy is against the bulk semiconductor and the strained contact, whose strain energy is the learned potential's, at the chemical potentials given, which are in the middle of any range that is left free, and against the pure element for any added atoms. That with no reservoir has each cell at the potentials that favour it least, of those that the two crystals allow. A relaxation has settled once its forces are under 0.12 eV/Å and the next step promises under 0.03 eV, or once they are under 0.35 eV/Å and two steps have gained under 0.03 eV.", "check_against_measurements": {"summary": "This method failed its comparison with measurements on such contacts. Against 47 published barriers of cleanly laid contacts on III–V crystals, nearly all pure metals and two on an antimony-covered face, it was 0.30 eV off (root mean square), and 0.19 eV too low on average. The difference between two contacts on one crystal was 0.22 eV off, which is worse than the 0.17 eV of predicting none, though the difference between two semiconductors under one metal did beat that. These compounds, the ordered alloys and interface energies are unchecked. So these values are this method's, and aren't known to be a real contact's.", "properties": {}}, "notes": ["with one cell, the barrier is that of the arrangement found, and another search could give a different one", "arsenic's chemical potential is against its layers as r²SCAN relaxed them, which lie much further apart than in grey arsenic", "every interface is clean and at 0 K; the search lets the outer 3 to 4 Å of each crystal mix, which for a reactive metal can take up most or all of the contact, as that may be only 11 Å thick", "the search is short and can miss the lowest arrangement, and the barriers have no image lowering or band bending", "the k-mesh is shifted to leave out the zone's centre, so states at a band's very edge aren't sampled; a negative barrier means that the Fermi level lies in the band, and its size is rough", "VASP supplied the band edges' small steps from the k-mesh to the true extrema, and the spin–orbit shift"], "caution": "Some of these results are doubtful; see the notes after them.", "electron_barrier_eV": -0.73, "hole_barrier_eV": 0.98, "hse06_band_gap_eV": 0.25, "interface_energy_J_per_m2": 1.41, "interface_energy_with_no_reservoir_J_per_m2": 1.58, "values_are": "means over the cells", "cells_without_a_result": 0, "barrier_standard_error_eV": 0.14, "barrier_standard_error_is": "from the 0.14 eV by which such a contact's cells usually scatter", "chemical_potentials_against_the_elements_eV": {"In": -0.39, "As": -0.39, "Cr": -0.07, "Ge": -0.22}, "cells": [{"contact_face": "(100)", "contact_strains_percent": [-5.0, -5.0], "area_angstrom2": 37.3, "formula": "As18Cr36Ge12In16", "electron_barrier_eV": -0.73, "hole_barrier_eV": 0.98, "interface_energy_J_per_m2": 1.41, "k_mesh": [4, 4, 1], "largest_force_eV_per_angstrom": 0.096, "relaxation_settled": true, "thickest_mixed_layer_angstrom": 0.0, "contact_atoms": 48, "contact_atoms_over_3.6_angstrom_from_the_semiconductors": 34, "structure_from_the_learned_potential": {"lattice_angstrom": [[4.319, 4.319, 0.0], [-4.319, 4.319, 0.0], [-2.156, -2.15, 40.605]], "species": ["Cr", "Cr", "Cr", "Cr", "Cr", "Cr", "Ge", "Ge", "Cr", "As", "As", "In", "In", "As", "As", "In", "In", "As", "As", "In", "In", "As", "As", "In", "In", "As", "As", "In", "In", "As", "As", "In", "In", "As", "As", "In", "In", "As", "As", "In", "In", "As", "As", "Cr", "Ge", "Ge", "Cr", "Cr", "Cr", "Cr", "Cr", "Cr", "Ge", "Ge", "Cr", "Cr", "Cr", "Cr", "Cr", "Cr", "Ge", "Ge", "Cr", "Cr", "Cr", "Cr", "Cr", "Cr", "Ge", "Ge", "Cr", "Cr", "Cr", "Cr", "Cr", "Cr", "Ge", "Ge", "Cr", "Cr", "Cr", "Cr"], "cartesian_positions_angstrom": [[-2.154, 2.153, -16.389], [-2.153, 6.478, -16.343], [0.035, 5.371, -15.362], [-0.026, 1.051, -15.361], [0.028, 7.572, -15.361], [-0.018, 3.252, -15.358], [2.164, 4.191, -14.973], [-2.155, 4.435, -14.993], [-2.161, 2.155, -14.196], [-0.109, 6.476, -13.177], [0.103, 2.152, -13.175], [-2.167, 2.145, -11.47], [-2.163, 6.467, -11.422], [-2.159, 4.292, -9.943], [2.16, 4.322, -9.94], [-0.001, 4.314, -8.385], [-4.318, 4.314, -8.385], [0.001, 2.154, -6.885], [0.0, 6.473, -6.885], [-2.16, 2.16, -5.344], [2.16, 2.16, -5.344], [-2.16, 4.319, -3.818], [2.16, 4.319, -3.818], [4.319, 4.319, -2.29], [0.0, 4.319, -2.29], [0.0, 2.16, -0.764], [0.0, 6.478, -0.764], [-2.16, 2.16, 0.764], [2.16, 2.16, 0.764], [-2.16, 4.319, 2.29], [2.16, 4.319, 2.29], [4.319, 4.319, 3.818], [0.0, 4.319, 3.818], [0.0, 2.16, 5.344], [0.0, 6.478, 5.344], [2.159, 6.481, 6.847], [-2.16, 6.486, 6.847], [2.14, 4.323, 8.404], [-2.151, 4.323, 8.398], [-0.003, 0.015, 9.888], [-0.009, 4.333, 9.927], [0.009, 2.059, 11.638], [0.008, 6.601, 11.641], [0.011, 4.326, 12.645], [2.286, 4.323, 13.432], [-2.265, 4.323, 13.463], [1.109, 2.195, 13.822], [1.11, 6.453, 13.822], [-1.092, 2.186, 13.824], [-1.094, 6.463, 13.824], [0.002, 0.006, 14.8], [0.012, 4.324, 14.852], [0.009, 2.159, 16.075], [0.009, 6.491, 16.074], [2.166, 3.293, 16.024], [-2.148, 3.291, 16.024], [2.164, 5.357, 16.025], [-2.149, 5.359, 16.025], [0.009, 4.323, 17.219], [0.008, 0.004, 17.175], [2.174, 4.324, 18.37], [-2.157, 4.324, 18.369], [1.073, 2.165, 18.376], [1.073, 6.482, 18.376], [-1.058, 6.483, 18.375], [-1.058, 2.165, 18.375], [0.008, 4.324, 19.534], [0.009, 0.004, 19.534], [0.008, 2.159, 20.699], [0.008, 6.491, 20.7], [2.167, 3.26, 20.694], [-2.15, 3.259, 20.693], [2.166, 5.39, 20.695], [-2.151, 5.39, 20.694], [0.01, 4.323, 21.847], [0.009, 0.004, 21.891], [2.176, 4.325, 22.996], [-2.157, 4.325, 22.994], [1.041, 2.168, 23.046], [1.042, 6.481, 23.046], [-1.025, 6.481, 23.048], [-1.025, 2.167, 23.047]]}, "structure_relaxed_in_r2scan": {"lattice_angstrom": [[4.319, 4.319, 0.0], [-4.319, 4.319, 0.0], [-2.152, -2.153, 40.643]], "species": ["Cr", "Cr", "Cr", "Cr", "Cr", "Cr", "Ge", "Ge", "Cr", "As", "As", "In", "In", "As", "As", "In", "In", "As", "As", "In", "In", "As", "As", "In", "In", "As", "As", "In", "In", "As", "As", "In", "In", "As", "As", "In", "In", "As", "As", "In", "In", "As", "As", "Cr", "Ge", "Ge", "Cr", "Cr", "Cr", "Cr", "Cr", "Cr", "Ge", "Ge", "Cr", "Cr", "Cr", "Cr", "Cr", "Cr", "Ge", "Ge", "Cr", "Cr", "Cr", "Cr", "Cr", "Cr", "Ge", "Ge", "Cr", "Cr", "Cr", "Cr", "Cr", "Cr", "Ge", "Ge", "Cr", "Cr", "Cr", "Cr"], "cartesian_positions_angstrom": [[-2.162, 2.155, -16.367], [-2.162, 6.482, -16.346], [0.024, 5.396, -15.317], [-0.028, 1.077, -15.318], [0.018, 7.556, -15.308], [-0.023, 3.237, -15.308], [2.157, 4.226, -15.039], [-2.162, 4.404, -15.065], [-2.162, 2.158, -14.138], [-0.094, 6.474, -13.151], [0.088, 2.154, -13.151], [-2.162, 2.152, -11.435], [-2.162, 6.469, -11.468], [-2.161, 4.317, -9.925], [2.158, 4.307, -9.926], [-0.001, 4.315, -8.391], [-4.321, 4.315, -8.391], [-0.002, 2.156, -6.87], [0.001, 6.475, -6.87], [-2.16, 2.16, -5.344], [2.16, 2.16, -5.344], [-2.16, 4.319, -3.818], [2.16, 4.319, -3.818], [4.319, 4.319, -2.29], [0.0, 4.319, -2.29], [0.0, 2.16, -0.764], [0.0, 6.478, -0.764], [-2.16, 2.16, 0.764], [2.16, 2.16, 0.764], [-2.16, 4.319, 2.29], [2.16, 4.319, 2.29], [4.319, 4.319, 3.818], [0.0, 4.319, 3.818], [0.0, 2.16, 5.344], [0.0, 6.478, 5.344], [2.159, 6.479, 6.858], [-2.16, 6.481, 6.858], [2.162, 4.32, 8.393], [-2.166, 4.32, 8.39], [-0.0, 0.004, 9.934], [-0.005, 4.323, 9.898], [-0.0, 2.073, 11.616], [-0.0, 6.573, 11.616], [0.004, 4.323, 12.596], [2.258, 4.323, 13.488], [-2.244, 4.324, 13.518], [1.095, 2.191, 13.77], [1.095, 6.456, 13.771], [-1.086, 2.185, 13.775], [-1.086, 6.462, 13.776], [-0.001, 0.005, 14.803], [0.008, 4.324, 14.823], [0.005, 2.157, 16.055], [0.005, 6.491, 16.055], [2.156, 3.291, 16.007], [-2.146, 3.289, 16.01], [2.156, 5.357, 16.008], [-2.146, 5.359, 16.01], [0.005, 4.324, 17.216], [0.006, 0.005, 17.167], [2.17, 4.324, 18.367], [-2.16, 4.324, 18.367], [1.07, 2.166, 18.383], [1.069, 6.481, 18.383], [-1.06, 6.481, 18.383], [-1.06, 2.166, 18.383], [0.005, 4.324, 19.55], [0.005, 0.005, 19.551], [0.005, 2.159, 20.735], [0.005, 6.488, 20.735], [2.162, 3.259, 20.716], [-2.153, 3.259, 20.716], [2.162, 5.389, 20.717], [-2.153, 5.389, 20.717], [0.005, 4.323, 21.883], [0.005, 0.004, 21.931], [2.171, 4.325, 23.043], [-2.162, 4.325, 23.043], [1.039, 2.173, 23.093], [1.041, 6.475, 23.092], [-1.032, 6.475, 23.091], [-1.03, 2.173, 23.093]]}}], "notes_on_the_results": {"notes": ["in cell 1 the two interfaces together are rich in the semiconductor's anions, as the search could choose among a face's endings and add atoms; a real contact with fewer to draw on could have another barrier", "at electron barriers under 0.11 eV the Fermi level is inside r²SCAN's own conduction band, whose electrons may hold the barrier up", "the search could add or remove atoms at the chemical potentials given, as if from a reservoir, and the interface energy includes what that gained; had the two crystals been their only source, with pure elements left over, the same cells would give 1.58 J/m², or less if those elements reacted in turn"]}, "run_times": ["structure search with the learned potential PET-MAD, 2 runs (82 to 185 atoms): 667 to 1,493 s each on 16 vCPUs (AMD EPYC).", "r²SCAN relaxation in our DFT code (82 atoms): 79 s on 16 vCPUs (AMD EPYC).", "r²SCAN single point in our DFT code (82 atoms): 249 s on 16 vCPUs (AMD EPYC)."]}